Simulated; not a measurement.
{"formula": "PdBi", "space_group": "Cmc2_1", "property": "Bader charges", "method": {"name": "r²SCAN, with Bader's analysis of the density", "program": "our DFT code", "known_error": "In our tests on over 100 crystals, our DFT code's and VASP's mean charges of an element differed by 0.01 e in the median, and by about 0.3 e at most, in perchlorates, where our DFT code's match a calculation with all the electrons."}, "notes": ["A Bader charge is not an oxidation state: in a salt it's usually smaller, and in an alloy it also counts how the atoms share the space.", "Our own script averages the atoms' charges, and gives any maximum of the density on a bond between two like atoms of a non-metal or metalloid to those atoms.", "Electrons between the atoms, as in an electride, count as an atom's unless the density has a maximum there.", "The values leave out spin–orbit coupling."], "values": {"mean_charges_e": {"Pd": -0.42, "Bi": 0.42}, "mean_basin_volumes_Å3": {"Pd": 18.9, "Bi": 24.0}}, "structure": {"cell": {"a": 8.769, "b": 7.298, "c": 10.725}, "sites": [["Pd", "4a", 0, 0.0876, 0], ["Pd", "4a", 0, 0.3262, 0.4932], ["Pd", "8b", 0.2454, 0.3794, 0.6671], ["Bi", "4a", 0, 0.1235, 0.7276], ["Bi", "4a", 0, 0.3646, 0.2241], ["Bi", "8b", 0.2278, 0.3778, 0.9445]], "relaxed_in": "r²SCAN", "starting_structure": "a calculated one from the Materials Project"}, "ground_state": {"method": "r²SCAN", "program": "our DFT code", "energy_above_hull_meV_per_atom": 42, "magnetic_order": "none"}, "notes_on_the_results": {"notes": ["The remaining notes are on the crystal's structure and ground state.", "The crystal lies 42 meV per atom above another structure of this formula, a measured one (COD 9004224) in space group P6_3/mmc.", "Spin–orbit coupling takes the ground state's density of states at the Fermi level from 0.41 to 0.51 per eV per atom."]}, "run_times": {"this_property": ["Our DFT code, r²SCAN single point with Bader charges (16 atoms, 288 k-points): 38 s on 16 vCPUs (AMD EPYC)."]}}